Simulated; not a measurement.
{"formula": "CaP6N12H4", "space_group": "Cmce", "property": "orbital make-up of the electronic states", "method": {"name": "r²SCAN, with Löwdin's projections of the states", "program": "our DFT code", "known_error": "In our tests on 61 crystals, our DFT code and VASP agreed within 0.05 eV on a centre and 1 point on a share nine times in ten, but another choice of orbitals often changes a share by 10 to 60% of itself, and typically moves a centre by 0.1 eV, or by 0.3 for an early metal's d and 0.7 for a metal's p."}, "notes": ["Our DFT code projects the states on free atoms' orbitals, made orthogonal by Löwdin's method, and our own script averages over energy, so counts and shares are approximate.", "A shell's centre is the mean energy of the middle 80% of its filled states, over all its element's atoms, and its marks are the means around their 10% and 90% points. Its count includes its share of the bonds, so a formally empty shell has one too.", "What a shell has below the lowest energy that is counted, as in the 2s bands of N, O and F, is left out, so its count can be short.", "Energies are from the valence-band top, and states are counted down to −12 eV. A shell may have gaps between its marks, so its centre is a mean and needn't be a level. Weight in a distant band can pull a mark far out, and the centre too.", "The shares of the highest filled and the lowest empty state are means over any states that are degenerate with them. Those within 0.3 eV can differ, since a flatter band nearby can outweigh that state.", "The rest of the states lies in shells that aren't named, such as most elements' outer s, or in no orbital, as between the atoms. Most metals' empty p shells aren't projected on, so their neighbours' counts and shares take in part of that weight.", "The empty d shell of Ca is projected on for the shares, and not for the counts.", "The d shell of Ca is wide enough to take in part of the neighbours' states, so its weight in the filled states can be too high.", "The remaining notes are on the crystal's structure and ground state.", "The gap in r²SCAN is typically 20 to 30% too narrow, by our tests."], "structure": {"cell": {"a": 8.618, "b": 4.91, "c": 22.331}, "sites": [["Ca", "4a", 0, 0, 0], ["P", "8f", 0, 0.0816, 0.2869], ["P", "16g", 0.164, 0.0051, 0.5936], ["N", "8f", 0, 0.0998, 0.4311], ["N", "8f", 0, 0.0968, 0.7725], ["N", "16g", 0.1501, 0.009, 0.3307], ["N", "16g", 0.1946, 0.185, 0.0728], ["H", "16g", 0.2548, 0.001, 0.6904]], "relaxed_in": "r²SCAN", "starting_structure": "a calculated one from the Materials Project"}, "values": {"filled_shells": {"P 3p": {"electrons_per_atom": 1.5, "centre_eV": -6.79, "lower_mark_eV": -9.6, "upper_mark_eV": -2.6}, "N 2p": {"electrons_per_atom": 4.4, "centre_eV": -3.62, "lower_mark_eV": -8.7, "upper_mark_eV": -0.6}, "H 1s": {"electrons_per_atom": 0.4, "centre_eV": -7.36, "lower_mark_eV": -9.5, "upper_mark_eV": -4.9}}, "shares_within_0.3_eV_of_the_valence_band_top_percent": {"N 2p": 94, "P 3p": 2, "the rest": 4}, "shares_within_0.3_eV_of_the_conduction_band_bottom_percent": {"P 3p": 55, "N 2p": 6, "Ca 3d": 1, "H 1s": 1, "the rest": 38}, "shares_of_the_highest_filled_state_percent": {"N 2p": 95, "P 3p": 1, "the rest": 4}, "shares_of_the_lowest_empty_state_percent": {"P 3p": 56, "N 2p": 5, "the rest": 38}}, "ground_state": {"method": "r²SCAN", "program": "our DFT code", "energy_above_hull_meV_per_atom": 0, "magnetic_order": "none"}, "run_times": {"this_property": ["Our DFT code, r²SCAN single point with density of states, 2 runs (46 atoms, 108 k-points, 507-point k-mesh for the density of states): 60 to 69 s each on 16 vCPUs (AMD EPYC).", "Of these, the runs added for the analysis of the shells (methods run: r²SCAN) used 16 vCPU-minutes.", "Of these, the runs added for the analysis of the band edges (methods run: r²SCAN) used 18 vCPU-minutes.", "A calculation may also rest on runs that weren't added for it."]}}